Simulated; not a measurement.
{"formula": "Tl5USe5", "space_group": "C2/m", "property": "relaxed structure and formation energy", "method": {"name": "r²SCAN+rVV10", "program": "dft", "known_error": "On compounds of Pa to Cm in our tests, with or without rVV10, it missed over 50 measured formation enthalpies by 0.07 to 0.08 eV per atom and 147 volumes by 2.2% on average. Its competing phases and elements may have used any of our builds. Put on one zero, their energies agreed within 0.13 meV per atom in nine of ten, but about one magnetic run in fifty ended in another state."}, "notes": ["A learned potential took the relaxation's first steps, and DFT finished it. No distortion of lower symmetry was looked for, except any that an order of spins or orbitals brings, so the crystal may be unstable against one.", "The values with spin–orbit coupling rest on a further run, with no atom moved and the spins started along c. All the others leave it out. With Pa to Cm we haven't tested the coupling's effect on the formation energy against measurement, and it can differ much between functionals and between programs.", "The hull is built from a list of measured and predicted phases of these elements, in the same method. Most of those were relaxed by a learned potential and then loosely by DFT, which in a few left the potential's cell as it was.", "In our tests the cohesive energies of Th to Cm missed by up to 1 eV per atom.", "Without spin–orbit coupling, which lowers free atoms of Tl, Pb, Bi and Po, the cohesive energy is too high.", "A label such as Tl1 counts that element's sites, in the structure's order.", "The formation energy is relative to hcp Tl, α-U and trigonal Se.", "Our list of phases has no other structure of this formula, so none was compared.", "A partly filled 5f shell has several states in r²SCAN, and a calculation can end in one that is up to 0.1 eV per atom above the lowest, with another gap and another ranking of the magnetic orders.", "The moments on uranium are the spins alone, without the orbital moment, which opposes the spin and is usually as large or larger. The real moments on uranium, and their order, may be quite different, or they may vanish.", "Uranium has no stable isotope, so this crystal is radioactive.", "Its gap is called direct or indirect in the zone of the magnetic cell, which is twice as large as the crystal's primitive cell and folds its bands. r²SCAN puts the filled 5f levels of uranium too high and the empty ones too low, so the real gap may be much wider than r²SCAN's.", "r²SCAN+rVV10 can choose the wrong magnetic order, or give one to a crystal that really has none."], "caution": "Some of these results are doubtful; see the notes after them.", "structure": {"cell": {"a": 14.004, "b": 5.972, "c": 9.088, "beta": 113.91}, "sites": [["Tl", "2a", 0, 0, 0], ["Tl", "4i", 0.2958, 0, 0.1931], ["Tl", "4i", 0.3575, 0, 0.712], ["U", "2c", 0, 0, 0.5], ["Se", "2d", 0, 0.5, 0.5], ["Se", "4i", 0.1416, 0, 0.8067], ["Se", "4i", 0.159, 0, 0.3995]], "relaxed_in": "r²SCAN+rVV10", "before_relaxation": {"source": "a calculated one from the Alexandria database", "space_group": "C2/m", "cell": {"a": 14.456, "b": 6.097, "c": 9.097, "beta": 112.82}, "sites": [["Tl", "2a", 0, 0, 0], ["Tl", "4i", 0.3013, 0, 0.196], ["Tl", "4i", 0.3443, 0, 0.6953], ["U", "2c", 0, 0, 0.5], ["Se", "2d", 0, 0.5, 0.5], ["Se", "4i", 0.1388, 0, 0.8022], ["Se", "4i", 0.151, 0, 0.3886]]}}, "values": {"formation_energy_eV_per_atom": -0.697, "energy_above_hull_meV_per_atom": 69, "cohesive_energy_eV_per_atom": 3.54, "band_gap_eV": 0.88, "gap_is_direct": false, "least_direct_gap_eV": 1.01, "density_g_per_cm3": 7.91, "volume_Å3_per_atom": 31.58, "magnetic_order": "antiferromagnetic", "kind_of_order_is_decided_in_this_method": true, "net_moment_μB_per_formula_unit": 0.0, "formation_energy_with_spin_orbit_eV_per_atom": -0.648, "band_gap_with_spin_orbit_eV": 0.78, "dimensions_of_bonding": 3, "is_polar": false, "nearest_neighbours_Å": {"U–Se": 2.69, "Tl–Se": 3.07}, "neighbours": {"Tl1": "4 Se (2 at 3.14 and 2 at 3.40 Å) and 2 Tl at 3.79 Å", "Tl2": "5 Se at 3.08 to 3.29 Å and 1 Tl at 3.79 Å", "Tl3": "5 Se at 3.07 to 3.46 Å", "U": "6 Se (2 at 2.69, 2 at 2.73 and 2 at 2.99 Å) [USe₆ octahedron, uneven bonds]", "Se1": "2 U at 2.99 Å and 4 Tl (2 at 3.08 and 2 at 3.29 Å)", "Se2 and Se3": "1 U at 2.69 to 2.73 Å and 5 Tl at 3.07 to 3.46 Å"}, "lowest_mixture_of_other_formulas": [{"formula": "Tl4USe4", "space_group": "C2/m", "share_of_atoms": 0.818, "formation_energy_eV_per_atom": -0.854, "structure_is_from": "Alexandria"}, {"formula": "TlSe", "space_group": "I4/mcm", "share_of_atoms": 0.182, "formation_energy_eV_per_atom": -0.371, "structure_is_from": "the Materials Project"}], "energy_above_that_mixture_meV_per_atom": 69}, "notes_on_the_results": {"notes": ["Through its 4 Se, Tl1 shares edges with 2 Tl and 2 U, and corners with 12 Tl (Tl–Se–Tl 74 to 162°). Through its 5 Se, Tl2 shares edges with 6 Tl and 2 U, and corners with 7 Tl (Tl–Se–Tl 90 to 180°) and 2 U. Through its 5 Se, Tl3 shares edges with 5 Tl and 3 U, and corners with 9 Tl (Tl–Se–Tl 74 to 180°). Through its 6 Se, U shares edges with 12 Tl, and corners with 4 Tl and 2 U (U–Se–U 180°).", "Spin–orbit coupling changes the gap by at most a third, and on average narrows the direct gaps by under a third of the least one, so the bands are taken not to be inverted by it. Its band edges weren't searched for again with spin–orbit coupling, so its gap with that may be too wide."]}, "run_times": {"relaxation_and_ground_state": ["The learned potential PET-OMat, first guess at the structure, which DFT may not use (11 atoms): 9 s on 4 vCPUs (AMD EPYC).", "r²SCAN+rVV10 single point, 3 runs (11 atoms): from 13 s (36 k-points, light settings) to 31 s (30 k-points, spin-polarised) on 4 vCPUs (Intel Xeon), summing to 70 s.", "r²SCAN+rVV10 single point, 9 runs (spin-polarised): from 8 s (22 atoms, 18 k-points, light settings) to 78 s (11 atoms, 192 k-points) on 16 vCPUs, summing to 3.0 min.", "r²SCAN+rVV10 relaxation, 4 runs (spin-polarised): from 74 s (11 atoms, 108 k-points, 2 steps) to 5.5 min (22 atoms, 72 k-points, 4 steps) on 16 vCPUs, summing to 10 min.", "r²SCAN+rVV10 single point with band energies, 4 runs (22 atoms, spin-polarised): from 41 s (24 k-points, bands at 13 k-points) to 3.2 min (72 k-points, bands at 145 k-points) on 16 vCPUs (Intel Xeon), summing to 7.9 min.", "r²SCAN+rVV10+SOC single point with band energies (22 atoms, 24 k-points, bands at 13 k-points): 2.7 min on 16 vCPUs (Intel Xeon).", "Together these used 6.4 vCPU-hours."]}}